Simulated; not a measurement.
{"formula": "Cu4Au5Ga2", "space_group": "C2/m", "property": "Bader charges", "method": {"name": "r²SCAN, with Bader's analysis of the density", "program": "our DFT code", "known_error": "In our tests on over 100 crystals, our DFT code's and VASP's mean charges of an element differed by 0.01 e in the median, and by about 0.3 e at most, in perchlorates, where our DFT code's match a calculation with all the electrons."}, "notes": ["Sites are numbered by element in the order of the structure's list, and are given only where an element's atoms differ by 0.05 e or more.", "A Bader charge is not an oxidation state: in a salt it's usually smaller, and in an alloy it also counts how the atoms share the space.", "Our own script averages the atoms' charges, and gives any maximum of the density on a bond between two like atoms of a non-metal or metalloid to those atoms.", "Electrons between the atoms, as in an electride, count as an atom's unless the density has a maximum there.", "The values leave out spin–orbit coupling."], "structure": {"cell": {"a": 8.869, "b": 3.812, "c": 10.018, "beta": 102.89}, "sites": [["Cu", "4i", 0.163, 0, 0.2653], ["Cu", "4i", 0.4471, 0, 0.1847], ["Au", "2a", 0, 0, 0], ["Au", "4i", 0.2716, 0, 0.8943], ["Au", "4i", 0.3681, 0, 0.5587], ["Ga", "4i", 0.0986, 0, 0.6451]], "relaxed_in": "r²SCAN", "starting_structure": "a calculated one from the Alexandria database"}, "values": {"mean_charges_e": {"Cu": 0.25, "Au": -0.43, "Ga": 0.57}, "charges_of_unlike_sites_e": {"Au1": -0.27, "Au2": -0.37, "Au3": -0.56}, "mean_basin_volumes_Å3": {"Cu": 11.6, "Au": 18.6, "Ga": 12.9}}, "ground_state": {"method": "r²SCAN", "program": "our DFT code", "energy_above_hull_meV_per_atom": 41, "magnetic_order": "none"}, "run_times": {"this_property": ["Our DFT code, r²SCAN single point with Bader charges (11 atoms, 540 k-points): 25 s on 16 vCPUs (AMD EPYC)."]}}